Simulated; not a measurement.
{"formula": "Mg(NO3)2·6H2O", "space_group": "P2_1/c", "property": "band gap under pressure", "method": {"name": "r²SCAN+rVV10, from cells of slightly less and more volume with the shape and atoms relaxed, at 0 K", "program": "dft", "known_error": "In our tests of r²SCAN on nine mostly stiff crystals without moments, the gap's dE/d ln V was on average 1.0 eV from the measured one and its dE/dP 7 meV per GPa, though a soft crystal's error per GPa can be many times that."}, "notes": ["Its molecules, chains or layers are only weakly bound to one another, so the modulus, and any slope per GPa, is rough.", "The remaining notes are on the crystal's structure and ground state.", "In a crystal of molecules, the gap in r²SCAN+rVV10 was typically 35 to 45% narrower than by G₀W₀ in our tests."], "caution": "Some of these results are doubtful; see the notes after them.", "values": {"gap_slope_with_pressure_meV_per_GPa": 12.6, "gap_slope_with_log_volume_eV": -0.27, "least_direct_gap_slope_with_log_volume_eV": -0.57, "hydrostatic_bulk_modulus_GPa": 21.8}, "structure": {"cell": {"a": 6.206, "b": 12.315, "c": 6.333, "beta": 95.05}, "sites": [["N", "4e", 0.469, 0.2035, 0.5456], ["H", "4e", 0.0695, 0.214, 0.0021], ["H", "4e", 0.1822, 0.6924, 0.5295], ["H", "4e", 0.192, 0.0592, 0.6539], ["H", "4e", 0.1996, 0.5673, 0.1424], ["H", "4e", 0.3742, 0.5121, 0.7657], ["H", "4e", 0.3997, 0.0853, 0.1079], ["Mg", "2a", 0, 0, 0], ["O", "4e", 0.0407, 0.6631, 0.556], ["O", "4e", 0.1425, 0.5073, 0.2186], ["O", "4e", 0.2778, 0.1922, 0.5896], ["O", "4e", 0.2994, 0.0315, 0.1548], ["O", "4e", 0.4111, 0.6229, 0.9654], ["O", "4e", 0.4593, 0.7031, 0.4871]], "relaxed_in": "r²SCAN+rVV10", "starting_structure": "a calculated one from the Materials Project"}, "ground_state": {"method": "r²SCAN+rVV10", "program": "dft", "energy_above_hull_meV_per_atom": 0, "band_gap_eV": 4.17, "magnetic_order": "none"}, "notes_on_the_results": {"notes": ["With 2% less and more volume (steps of 0.02 in ln V), and the shape and atoms relaxed, the pressure changes by +0.47 and −0.41 GPa, which is a bulk modulus of 21.8 GPa. Each 1% of volume changes a by 0.11%, b by 0.27% and c by 0.59%, and the angles too.", "The r²SCAN+rVV10 gap changes by +5 meV when squeezed and by −6 meV when stretched, so dE/d ln V is −0.27 eV and dE/dP is 12.6 meV per GPa.", "The least direct gap changes by +12 meV when squeezed and by −11 meV when stretched, so its dE/d ln V is −0.57 eV and its dE/dP is 26.0 meV per GPa.", "A slope of under 1 eV in the volume is within the method's error, so even its sign is unsure."]}, "run_times": {"this_property": ["r²SCAN+rVV10 relaxation in a fixed cell, 9 runs (54 atoms, 84 k-points): from 14 s (1 step) to 77 s (5 steps) on 16 vCPUs, summing to 8.0 min.", "r²SCAN+rVV10 single point with band energies, 3 runs (54 atoms, 18 k-points, bands at 37 k-points): 9 to 26 s each on 16 vCPUs, summing to 54 s.", "Together these used 2.4 vCPU-hours."]}}